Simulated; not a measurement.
{"material": "amorphous Si₆₉Al₃₁ oxynitride with 46% N", "family": "silicate glasses and oxynitrides", "design": {"base": "Si", "second": "Al", "second_percent": 31, "third": null, "third_percent": 0, "fourth": null, "fourth_percent": 0, "nitrogen": 46}, "nominal_atomic_percent": {"Al": 12.4, "N": 27.6, "O": 32.4, "Si": 27.6}, "method": "One cell of this glass, which learned potentials quenched from the melt and DFT then relaxed. One cell's values scatter about the glass's. Springs kept the hot anions from pairing. So fast a quench leaves more disorder than a real glass has, and the composition may really crystallise or unmix. VASP then calculated the cells in r²SCAN+rVV10 at one k-point, without spin. A cell counts as relaxed if no force is over 0.15 eV/Å. A learned potential proposes how the ions follow a strain or a field, and directions in which it slides are pinned. That can leave one cell's modulus a fifth too high. The moduli are Voigt's averages, an upper bound. Neighbours are counted within 1.32 times the cation's usual distance to its three nearest anions, and their means are over the cations. The mean bond length averages each kind of bond's median. The formation energy is from the elements' crystals and molecules, whose runs had their own cutoff and k-meshes, with no correction. The electrons' responses are plain r²SCAN's. The spectrum is of independent electrons on a finer mesh, with the empty bands raised by HSE06's shift. Tauc's line is fitted where α is 30,000 to 200,000 per cm, and no gap is given where it ends well below the cells' lowest transitions. The index is at 633 nm, from ε∞ in a finite field, with that spectrum's dispersion.", "check_against_measurements": {"summary": "Against measurements on dense films and bulk glasses of oxides and oxynitrides, this method's mean error, and its root-mean-square error in a change, were: density 1% low and 5% (45 cases); Young's modulus 18% low and 21% (29 cases); index 1% high and 3% (34 cases); dielectric constant κ 3% low and 37% (76 cases); Tauc gap 13% low and 23% (31 cases, and 1 with no value). Over amorphous materials of all sorts, they were 1% high and 2% for 50 bond lengths, and 1% high and 13% for 53 coordination numbers. No formation energy or thermal conductivity was compared.", "properties": {"density": {"bar": "met", "least_change_taken_as_resolved": "12%"}, "Young's modulus": {"bar": "missed, with an error in a change of 21% (23% among films), against a bar of 11% and 64% for predicting no change", "least_change_taken_as_resolved": "26%"}, "refractive index": {"bar": "missed, with an error in a change of 4.1% among films, against a bar of 3.5% and 19% for predicting no change", "least_change_taken_as_resolved": "7%"}, "dielectric constant κ": {"bar": "missed, with an error in a change of 37% (45% among films), against a bar of 15% and 90% for predicting no change", "least_change_taken_as_resolved": "45%"}, "Tauc gap": {"bar": "missed, with an error in a change of 23%, against a bar of 9% and 39% for predicting no change", "least_change_taken_as_resolved": "26%"}, "mean bond length": {"bar": "missed, with an error in a change of 2.7% among films, against a bar of 2% and 22% for predicting no change", "least_change_taken_as_resolved": "4%"}, "mean coordination number": {"bar": "missed, with an error in a change of 13% (15% among films), against a bar of 10% and 69% for predicting no change", "least_change_taken_as_resolved": "17%"}}}, "atoms_in_the_cell": {"Al": 12, "N": 28, "O": 32, "Si": 28}, "density_g_per_cm3": 2.849, "youngs_modulus_gpa": 148.055, "mean_coordination": 4.125, "mean_bond_length_angstrom": 1.737, "formation_energy_ev_per_atom": -2.055, "bulk_modulus_gpa": 95.876, "shear_modulus_gpa": 59.574, "failures": [], "structure_from_the_learned_potential": {"cubic_cell_side_angstrom": 10.581, "positions_angstrom": {"Al": [[0.76, 4.577, 5.65], [3.815, 4.317, 6.61], [2.336, 10.279, 6.403], [7.889, 3.631, 0.44], [7.099, 5.772, 5.562], [9.74, 1.013, 0.845], [0.368, 10.306, 4.023], [4.934, 7.41, 1.181], [0.065, 7.414, 10.109], [0.906, 7.973, 6.314], [5.706, 9.072, 9.235], [5.099, 0.019, 4.674]], "N": [[0.167, 4.2, 3.88], [4.109, 6.819, 10.228], [7.92, 5.261, 3.93], [1.695, 0.166, 8.058], [3.331, 8.297, 1.469], [8.691, 7.792, 9.675], [7.876, 5.979, 7.276], [3.987, 9.73, 9.477], [9.251, 9.856, 0.739], [5.61, 6.706, 2.754], [3.89, 6.779, 5.189], [9.493, 10.303, 8.51], [8.79, 0.299, 5.775], [2.363, 3.598, 5.753], [8.755, 2.531, 4.692], [2.403, 2.417, 3.236], [3.573, 5.774, 7.689], [6.47, 7.508, 5.215], [2.632, 8.498, 7.138], [9.811, 8.166, 6.851], [8.755, 4.382, 9.487], [7.553, 8.761, 7.545], [8.112, 7.6, 1.976], [6.965, 10.375, 9.692], [6.198, 2.792, 10.196], [4.396, 9.118, 3.834], [4.685, 3.073, 7.677], [1.584, 8.375, 9.757]], "O": [[1.278, 6.334, 5.54], [5.182, 7.877, 7.625], [5.271, 0.603, 0.892], [2.593, 0.583, 0.949], [1.008, 4.053, 9.286], [0.027, 7.606, 1.275], [2.013, 10.298, 3.165], [1.943, 7.823, 3.63], [3.644, 4.27, 9.929], [2.533, 5.238, 3.31], [1.604, 3.753, 1.272], [6.264, 7.95, 0.041], [10.396, 6.329, 8.686], [3.668, 1.787, 9.73], [5.533, 9.938, 6.213], [1.719, 6.055, 0.221], [3.305, 0.862, 5.369], [1.041, 9.53, 5.448], [8.093, 1.726, 0.691], [0.237, 1.14, 2.262], [10.302, 4.436, 7.002], [7.404, 3.387, 7.483], [6.622, 0.473, 3.834], [0.123, 1.498, 10.04], [5.667, 4.511, 5.833], [6.272, 1.847, 5.754], [6.008, 5.223, 9.031], [8.806, 3.67, 1.994], [9.839, 9.241, 3.335], [7.267, 5.589, 0.955], [0.715, 1.385, 5.019], [10.348, 1.915, 7.341]], "Si": [[9.046, 3.934, 3.568], [7.496, 4.748, 8.386], [7.56, 1.246, 4.887], [1.986, 4.491, 10.469], [6.275, 8.55, 6.513], [1.575, 3.955, 2.913], [9.499, 8.612, 1.901], [9.821, 1.707, 5.832], [4.726, 2.916, 9.36], [8.939, 9.66, 7.018], [3.784, 7.242, 6.893], [8.711, 7.332, 7.874], [5.141, 7.564, 4.162], [1.863, 1.127, 2.24], [2.312, 2.153, 4.921], [3.906, 0.445, 0.004], [7.675, 7.166, 0.382], [4.43, 5.644, 9.146], [10.229, 4.691, 8.603], [7.287, 6.227, 2.643], [2.633, 7.479, 0.153], [2.441, 6.477, 4.341], [2.456, 9.36, 8.738], [8.538, 9.675, 9.797], [6.041, 3.126, 6.699], [2.964, 8.914, 2.957], [6.634, 1.167, 0.071], [0.201, 0.855, 8.569]]}}, "structure_relaxed_by_dft": {"cubic_cell_side_angstrom": 10.549, "positions_angstrom": {"Al": [[0.762, 4.578, 5.619], [3.817, 4.325, 6.577], [2.322, 10.277, 6.383], [7.858, 3.622, 0.446], [7.075, 5.746, 5.547], [9.7, 1.02, 0.88], [0.354, 10.321, 3.997], [4.914, 7.395, 1.178], [0.079, 7.337, 10.095], [0.905, 7.975, 6.255], [5.712, 9.047, 9.176], [5.109, 0.042, 4.663]], "N": [[0.174, 4.201, 3.856], [4.073, 6.765, 10.233], [7.892, 5.237, 3.919], [1.696, 0.187, 8.047], [3.313, 8.278, 1.476], [8.682, 7.757, 9.659], [7.844, 5.942, 7.259], [3.986, 9.687, 9.446], [9.235, 9.826, 0.75], [5.596, 6.69, 2.74], [3.891, 6.757, 5.174], [9.479, 10.271, 8.494], [8.776, 0.306, 5.77], [2.366, 3.616, 5.727], [8.734, 2.531, 4.673], [2.411, 2.426, 3.215], [3.558, 5.765, 7.67], [6.467, 7.486, 5.202], [2.622, 8.49, 7.105], [9.782, 8.132, 6.816], [8.72, 4.343, 9.449], [7.532, 8.726, 7.558], [8.085, 7.575, 1.965], [6.948, 10.345, 9.678], [6.167, 2.779, 10.178], [4.401, 9.103, 3.831], [4.656, 3.048, 7.644], [1.565, 8.353, 9.724]], "O": [[1.284, 6.322, 5.528], [5.167, 7.863, 7.608], [5.244, 0.6, 0.916], [2.56, 0.562, 0.935], [0.995, 4.022, 9.215], [0.035, 7.56, 1.29], [2.026, 10.287, 3.172], [1.942, 7.824, 3.647], [3.613, 4.241, 9.881], [2.532, 5.25, 3.26], [1.589, 3.737, 1.25], [6.236, 7.902, 0.015], [10.329, 6.294, 8.634], [3.65, 1.771, 9.71], [5.546, 9.919, 6.197], [1.66, 6.037, 0.167], [3.312, 0.876, 5.346], [1.022, 9.549, 5.432], [8.05, 1.716, 0.73], [0.227, 1.12, 2.309], [10.238, 4.408, 6.94], [7.368, 3.341, 7.454], [6.635, 0.451, 3.792], [0.116, 1.506, 10.048], [5.646, 4.491, 5.815], [6.225, 1.833, 5.68], [5.981, 5.195, 9.014], [8.806, 3.667, 1.976], [9.812, 9.211, 3.341], [7.257, 5.554, 0.947], [0.724, 1.42, 5.02], [10.31, 1.922, 7.349]], "Si": [[9.027, 3.931, 3.553], [7.458, 4.709, 8.358], [7.556, 1.234, 4.854], [1.961, 4.465, 10.408], [6.276, 8.526, 6.498], [1.576, 3.958, 2.89], [9.477, 8.58, 1.907], [9.792, 1.727, 5.834], [4.703, 2.894, 9.323], [8.919, 9.622, 7.011], [3.768, 7.231, 6.871], [8.724, 7.272, 7.86], [5.14, 7.548, 4.149], [1.864, 1.132, 2.234], [2.318, 2.169, 4.906], [3.89, 0.425, 0.008], [7.653, 7.137, 0.375], [4.406, 5.625, 9.124], [10.174, 4.645, 8.546], [7.269, 6.205, 2.638], [2.608, 7.46, 0.163], [2.445, 6.463, 4.325], [2.448, 9.339, 8.714], [8.523, 9.645, 9.778], [6.007, 3.085, 6.665], [2.966, 8.904, 2.965], [6.605, 1.16, 0.09], [0.207, 0.865, 8.57]]}}, "run_times": ["melt and quench on the learned potential PET-MAD-S 1.6 (with VASP's single points, to correct its pressure), 6 runs (95 to 100 atoms): 6,469 to 11,096 s each on 4 vCPUs (AMD EPYC).", "r²SCAN+rVV10 relaxation in VASP, 6 runs (95 to 100 atoms): 175 to 578 s each on 16 vCPUs (AMD EPYC, Intel Xeon).", "r²SCAN response to a field in VASP, 4 runs (95 to 100 atoms): 442 to 1,307 s each on 16 vCPUs (AMD EPYC, Intel Xeon).", "r²SCAN+rVV10 force constants in VASP, 4 runs (95 to 100 atoms): 322 to 520 s each on 16 vCPUs (AMD EPYC, Intel Xeon).", "r²SCAN+rVV10 elastic constants in VASP, 6 runs (95 to 100 atoms): 494 to 1,291 s each on 16 vCPUs (AMD EPYC, Intel Xeon).", "HSE06 levels in VASP, 4 runs (95 to 100 atoms): 109 to 164 s each on 16 vCPUs (AMD EPYC).", "r²SCAN optical spectrum in VASP, 4 runs (95 to 100 atoms): 273 to 603 s each on 16 vCPUs (AMD EPYC, Intel Xeon)."]}